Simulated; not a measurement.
{"formula": "K2Ni2USe4", "space_group": "P-1", "property": "relaxed structure and formation energy", "method": {"name": "r²SCAN", "program": "dft", "known_error": "On compounds of Pa to Cm in our tests, with or without rVV10, it missed over 50 measured formation enthalpies by 0.07 to 0.08 eV per atom and 147 volumes by 2.2% on average. Its competing phases and elements may have used any of our builds. Put on one zero, their energies agreed within 0.13 meV per atom in nine of ten, but about one magnetic run in fifty ended in another state."}, "notes": ["A learned potential took the relaxation's first steps, and DFT finished it. No distortion of lower symmetry was looked for, except any that an order of spins or orbitals brings, so the crystal may be unstable against one.", "The values with spin–orbit coupling rest on a further run, with no atom moved and the spins started along c. All the others leave it out. With Pa to Cm we haven't tested the coupling's effect on the formation energy against measurement, and it can differ much between functionals and between programs.", "The hull is built from a list of measured and predicted phases of these elements, in the same method. Most of those were relaxed by a learned potential and then loosely by DFT, which in a few left the potential's cell as it was.", "In our tests the cohesive energies of 22 transition metals missed by 0.4 eV per atom on average, and a compound carries its elements' errors in proportion.", "In our tests the cohesive energies of Th to Cm missed by up to 1 eV per atom.", "The states at the Fermi level are averaged over about 0.1 eV.", "A label such as Se1 counts that element's sites, in the structure's order.", "The formation energy is relative to bcc K, ferromagnetic fcc Ni, α-U and trigonal Se.", "Our list of phases has no other structure of this formula, so none was compared.", "A partly filled 5f shell has several states in r²SCAN, and a calculation can end in one that is up to 0.1 eV per atom above the lowest, with another gap and another ranking of the magnetic orders. In our tests, r²SCAN's volumes for metals with moments on uranium ran from 4% too small to 7% too large. An order of the 5f electrons can distort a crystal far more here than it really does: in our tests it strained a cubic one by 3.5%.", "The moments on uranium are the spins alone, without the orbital moment, which opposes the spin and is usually as large or larger. The real moments on uranium, and their order, may be quite different, and in many such metals they vanish.", "Uranium has no stable isotope, so this crystal is radioactive.", "r²SCAN can give a metal moments that are too large, or that the real one lacks, and can choose the wrong order."], "caution": "Some of these results are doubtful; see the notes after them.", "structure": {"cell": {"a": 4.021, "b": 7.655, "c": 7.924, "alpha": 109.25, "beta": 90.57, "gamma": 104.93}, "sites": [["K", "2i", 0.1377, 0.2675, 0.5592], ["Ni", "2i", 0.3442, 0.6207, 0.0079], ["U", "1a", 0, 0, 0], ["Se", "2i", 0.1832, 0.4037, 0.179], ["Se", "2i", 0.4761, 0.9467, 0.2332]], "relaxed_in": "r²SCAN", "before_relaxation": {"source": "a calculated one from the Alexandria database", "space_group": "C2/m", "cell": {"a": 14.46, "b": 3.969, "c": 7.956, "beta": 108.82}, "sites": [["K", "4i", 0.1362, 0, 0.5633], ["Ni", "4i", 0.3198, 0, 0.0095], ["U", "2a", 0, 0, 0], ["Se", "4i", 0.2008, 0, 0.1701], ["Se", "4i", 0.4789, 0, 0.2367]]}}, "values": {"formation_energy_eV_per_atom": -1.13, "energy_above_hull_meV_per_atom": 43, "cohesive_energy_eV_per_atom": 4.08, "band_gap_eV": 0.0, "states_at_fermi_level_per_eV_per_atom": 0.26, "unenhanced_sommerfeld_coefficient_mJ_per_K2_per_mol_of_atoms": 0.61, "density_g_per_cm3": 5.62, "volume_Å3_per_atom": 24.59, "magnetic_order": "ferrimagnetic", "kind_of_order_is_decided_in_this_method": true, "net_moment_μB_per_formula_unit": 0.0, "formation_energy_with_spin_orbit_eV_per_atom": -1.129, "band_gap_with_spin_orbit_eV": 0.0, "states_at_fermi_level_with_spin_orbit_per_eV_per_atom": 0.29, "dimensions_of_bonding": 3, "is_polar": false, "nearest_neighbours_Å": {"Ni–Se": 2.43, "U–Se": 2.83, "K–Se": 3.25}, "neighbours": {"K": "7 Se at 3.25 to 3.49 Å", "Ni": "4 Se at 2.43 to 2.51 Å and 2 Ni at 2.46 and 2.88 Å [NiSe₄ tetrahedron, angles 104 to 119°]", "U": "6 Se (2 at 2.83, 2 at 2.84 and 2 at 2.85 Å) [USe₆ octahedron]", "Se1": "3 Ni (1 at 2.43, 1 at 2.44 and 1 at 2.51 Å), 1 U at 2.83 Å and 3 K (1 at 3.25, 1 at 3.32 and 1 at 3.49 Å)", "Se2": "1 Ni at 2.46 Å, 2 U at 2.84 and 2.85 Å and 4 K at 3.29 to 3.49 Å"}, "shortest_distances_of_other_pairs_Å": {"Ni–U": 3.4, "K–Ni": 3.62, "K–K": 3.74}, "lowest_mixture_of_other_formulas": [{"formula": "K2USe3", "space_group": "C2/m", "share_of_atoms": 0.667, "formation_energy_eV_per_atom": -1.64, "structure_is_by_analogy": true}, {"formula": "Ni3Se2", "space_group": "R32", "share_of_atoms": 0.278, "formation_energy_eV_per_atom": -0.289, "structure_is_from": "the Materials Project"}, {"formula": "Ni", "share_of_atoms": 0.056}], "energy_above_that_mixture_meV_per_atom": 43}, "notes_on_the_results": {"notes": ["The crystal's relaxation began in space group C2/m with 9 atoms in the primitive cell, and didn't keep that symmetry.", "Through its 4 Se, Ni shares edges with 2 Ni and 2 U, and corners with 2 Ni (Ni–Se–Ni 109°) and 1 U. Through its 6 Se, U shares edges with 4 Ni and 2 U, and corners with 2 Ni. That count leaves out K.", "Against the structure on which the magnetic orders were first compared, the lowest one's relaxation strains the crystal by up to 1.0% and shifts atoms by up to 0.14 Å.", "Its electrons could fill whole bands, but these overlap the next by at least 0.80 eV. DFT can miss strong correlation in the 5f bands of uranium, so the real states at the Fermi level may be quite different."]}, "run_times": {"relaxation_and_ground_state": ["The learned potential PET-OMat, first guess at the structure, which DFT may not use (9 atoms): 7 s on 4 vCPUs (AMD EPYC).", "r²SCAN single point, 2 runs (9 atoms): 13 s (60 k-points, spin-polarised) and 15 s (160 k-points, light settings) on 4 vCPUs.", "r²SCAN single point, 17 runs (spin-polarised): from 7 s (9 atoms, 160 k-points, light settings) to 3.0 min (18 atoms, 240 k-points) on 16 vCPUs, summing to 12 min.", "r²SCAN relaxation, 4 runs (spin-polarised): from 3.9 min (18 atoms, 96 k-points, 2 steps) to 29 min (18 atoms, 48 k-points, 7 steps) on 16 vCPUs, summing to 58 min.", "r²SCAN relaxation, 3 runs (18 atoms, 96 k-points, spin-polarised): from 21 min (7 steps) to 40 min (8 steps) on 32 vCPUs, summing to 87 min.", "r²SCAN single point, 6 runs (spin-polarised, light settings): from 29 s (9 atoms, 160 k-points) to 11 min (18 atoms, 80 k-points) on 16 vCPUs, summing to 16 min.", "r²SCAN relaxation, with its SCF unconverged, 4 runs (18 atoms, spin-polarised): from 70 s (48 k-points) to 8.6 min (96 k-points) on 16 vCPUs, summing to 20 min.", "r²SCAN single point with band energies, 3 runs (9 atoms, 432 k-points, spin-polarised): from 34 s (bands at 22 k-points) to 1.7 min (bands at 553 k-points) on 16 vCPUs, summing to 3.7 min.", "r²SCAN single point with density of states (9 atoms, 96 k-points, 768-point k-mesh for the density of states, spin-polarised): 19 s on 16 vCPUs (AMD EPYC).", "r²SCAN+SOC single point with density of states (9 atoms, 96 k-points, 768-point k-mesh for the density of states): 71 s on 16 vCPUs (AMD EPYC).", "Together these used 76 vCPU-hours."]}}